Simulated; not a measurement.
{"formula": "CsNb4Br11", "space_group": "Pmma", "property": "relaxed structure and formation energy", "method": {"name": "r²SCAN+rVV10", "program": "dft"}, "notes": ["A learned potential took the relaxation's first steps, and DFT finished it. No distortion of lower symmetry was looked for, except any that an order of spins or orbitals brings, so the crystal may be unstable against one.", "The hull is built from a list of measured and predicted phases of these elements, in the same method. Most of those were relaxed by a learned potential and then loosely by DFT, which in a few left the potential's cell as it was.", "In our tests the cohesive energies of 22 transition metals missed by 0.4 eV per atom on average, and a compound carries its elements' errors in proportion.", "A label such as Nb1 counts that element's sites, in the structure's order.", "The formation energy is relative to bcc Cs, bcc Nb and solid Br₂.", "Our list of phases has no other structure of this formula, so none was compared."], "caution": "Some of these results are doubtful; see the notes after them.", "values": {"formation_energy_eV_per_atom": -1.234, "energy_above_hull_meV_per_atom": 0, "cohesive_energy_eV_per_atom": 3.99, "band_gap_eV": 0.47, "gap_is_direct": false, "least_direct_gap_eV": 0.5, "density_g_per_cm3": 5.3, "volume_Å3_per_atom": 27.09, "magnetic_order": "none", "dimensions_of_bonding": 3, "is_polar": false, "nearest_neighbours_Å": {"Nb–Br": 2.55, "Cs–Br": 3.66}, "neighbours": {"Cs": "12 Br at 3.66 to 4.11 Å [CsBr₁₂ anticuboctahedron]", "Nb1": "6 Br (2 at 2.63, 2 at 2.64 and 2 at 2.75 Å) and 3 Nb (2 at 2.92 and 1 at 3.01 Å) [NbBr₆ octahedron, angles 78 to 110°]", "Nb2": "6 Br at 2.55 to 2.80 Å and 2 Nb at 2.92 Å [NbBr₆ octahedron, angles 78 to 112°]", "Br1 and Br4": "2 Nb at 2.73 to 2.80 Å (85 to 87° apart) and 2 Cs at 3.70 to 4.11 Å", "Br2": "2 Nb at 2.75 Å (102° apart) and 1 Cs at 3.76 Å", "Br3": "3 Nb (1 at 2.56 and 2 at 2.63 Å)", "Br5": "2 Nb at 2.55 and 2.64 Å (68° apart) and 1 Cs at 3.66 Å"}, "lowest_mixture_of_other_formulas": [{"formula": "Nb3Br8", "space_group": "R-3m", "share_of_atoms": 0.688, "formation_energy_eV_per_atom": -1.123, "structure_is_from": "the Materials Project"}, {"formula": "Cs3Nb2Br9", "space_group": "P6_3/mmc", "share_of_atoms": 0.292, "formation_energy_eV_per_atom": -1.562, "structure_is_by_analogy": true}, {"formula": "Nb", "share_of_atoms": 0.021}], "energy_above_that_mixture_meV_per_atom": -6}, "measured": ["Measured at an unlisted temperature: a = 17.040 Å, b = 7.310 Å and c = 7.010 Å (Broll et al., Zeitschrift für anorganische und allgemeine Chemie 367, 1, 1969; COD 1534321). The relaxed volume is 0.7% smaller. In the measured cell, the relaxed fractional coordinates put every atom within 0.05 Å of its measured place.", "Measured: volume 27.29 Å³/atom (diffraction)."], "structure": {"cell": {"a": 16.961, "b": 7.289, "c": 7.014}, "sites": [["Cs", "2e", 0.25, 0, 0.4954], ["Nb", "4g", 0, 0.2934, 0], ["Nb", "4j", 0.1388, 0.5, 0.8787], ["Br", "2f", 0.25, 0.5, 0.584], ["Br", "4i", 0.0849, 0, 0.1379], ["Br", "4j", 0.0873, 0.5, 0.2224], ["Br", "4k", 0.25, 0.2623, 0.0137], ["Br", "8l", 0.0778, 0.245, 0.6777]], "relaxed_in": "r²SCAN+rVV10", "before_relaxation": {"source": "a measured one from the Crystallography Open Database", "space_group": "Pmma", "cell": {"a": 17.04, "b": 7.31, "c": 7.01}, "sites": [["Cs", "2e", 0.25, 0, 0.4897], ["Nb", "4g", 0, 0.2914, 0], ["Nb", "4j", 0.1408, 0.5, 0.8807], ["Br", "2f", 0.25, 0.5, 0.5862], ["Br", "4i", 0.0854, 0, 0.1391], ["Br", "4j", 0.0866, 0.5, 0.2248], ["Br", "4k", 0.25, 0.2663, 0.0122], ["Br", "8l", 0.076, 0.2486, 0.6772]]}}, "notes_on_the_results": {"notes": ["With a gap as narrow as this crystal's, r²SCAN+rVV10 can put the wrong valley lowest, as it does in Ge.", "Through its 6 Br, Nb1 shares edges with 4 Nb. Through its 6 Br, Nb2 shares a face with 1 Nb, and edges with 2 Nb. That count leaves out Cs.", "The relaxed crystal is itself among the listed phases, one from the Materials Project, and the Materials Project or the COD lists a sample in its space group.", "No lower state came from starting with parallel or opposed spins.", "The band gap is indirect, from Γ to the zone-boundary point k = (0, 0, 0.5). The least direct gap lies at the zone-boundary point k = (0, 0, 0.5). Here k is in the reciprocal axes of the conventional cell.", "In r²SCAN+rVV10, a gap as narrow as this crystal's is often half the real one, or less."], "on_the_method": {"known_error": "On compounds with a large volume per atom in our tests, it missed measured formation enthalpies by 0.06 eV per atom and volumes by 1.7% on average. Its competing phases and elements may have used any of our builds. Put on one zero, their energies agreed within 0.13 meV per atom in nine of ten, but about one magnetic run in fifty ended in another state."}}, "run_times": {"relaxation_and_ground_state": ["The learned potential PET-MAD, first guess at the structure, which DFT may not use (32 atoms): 19 s on 4 vCPUs (AMD EPYC).", "r²SCAN+rVV10 single point, 5 runs (32 atoms): from 10 s (18 k-points, light settings) to 35 s (18 k-points, spin-polarised, light settings) on 16 vCPUs (AMD EPYC), summing to 95 s.", "r²SCAN+rVV10 relaxation (32 atoms, 24 k-points, 8 steps): 25 s on 16 vCPUs (AMD EPYC).", "r²SCAN+rVV10 single point with band energies, 2 runs (32 atoms, 36 k-points): 22 s (bands at 39 k-points) and 22 s (bands at 21 k-points) on 16 vCPUs (AMD EPYC).", "Together these used 45 vCPU-minutes."]}}